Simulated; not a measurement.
{"formula": "CaMg6Zr", "space_group": "P4/mmm", "property": "orbital make-up of the electronic states", "method": {"name": "r²SCAN, with Löwdin's projections of the states", "program": "our DFT code", "known_error": "In our tests on 61 crystals, our DFT code and VASP agreed within 0.05 eV on a centre and 1 point on a share nine times in ten, but another choice of orbitals often changes a share by 10 to 60% of itself, and typically moves a centre by 0.1 eV, or by 0.3 for an early metal's d and 0.7 for a metal's p."}, "notes": ["Our DFT code projects the states on free atoms' orbitals, made orthogonal by Löwdin's method, and our own script averages over energy, so counts and shares are approximate.", "A shell's centre is the mean energy of the middle 80% of its filled states, over all its element's atoms, and its marks are the means around their 10% and 90% points. Its count includes its share of the bonds, so a formally empty shell has one too.", "Energies are from the Fermi level, and states are counted down to −17 eV. A shell may have gaps between its marks, so its centre is a mean and needn't be a level. Weight in a distant band can pull a mark far out, and the centre too.", "Densities of states are of both spins, and are converged to about 5%, except beside narrow peaks and in dips. Those at the Fermi level are averaged over about 0.1 eV, so beside a steep edge they take in its tail.", "The empty d shell of Ca is projected on for the shares, and not for the counts.", "The d shell of Ca is wide enough to take in part of the neighbours' states, so its weight at the Fermi level can be too high.", "The remaining notes are on the crystal's structure and ground state.", "r²SCAN can give a metal moments that are too large, or that the real one lacks, and can choose the wrong order."], "caution": "Some of these results are doubtful; see the notes after them.", "structure": {"cell": {"a": 6.497, "c": 4.608}, "sites": [["Ca", "1a", 0, 0, 0], ["Mg", "2f", 0, 0.5, 0], ["Mg", "4k", 0.2629, 0.2629, 0.5], ["Zr", "1c", 0.5, 0.5, 0]], "relaxed_in": "r²SCAN", "starting_structure": "a calculated one from the Alexandria database"}, "values": {"filled_shells": {"Zr 4d": {"electrons_per_atom": 3.9, "centre_eV": -1.12, "lower_mark_eV": -2.7, "upper_mark_eV": -0.3}}, "states_at_the_fermi_level_per_eV_per_atom": 0.47, "mean_states_per_eV_per_atom_in_ranges_from_the_fermi_level": {"−1.5 to 0 eV": 0.62, "−0.3 to 0 eV": 0.44, "0 to 0.3 eV": 0.47, "0 to 1.5 eV": 0.51}, "shares_at_the_fermi_level_percent": {"Zr 4d": 34, "Ca 3d": 21, "the rest": 44}, "states_at_the_fermi_level_per_eV_per_atom_of_its_element": {"Ca 3d": 0.79, "Zr 4d": 1.28}}, "ground_state": {"method": "r²SCAN", "program": "our DFT code", "energy_above_hull_meV_per_atom": 66, "magnetic_order": "antiferromagnetic"}, "notes_on_the_results": {"notes": ["Within 1.5 eV of the Fermi level the density of states, per eV and atom and averaged over about 0.1 eV, is highest (0.85) at −0.50 eV. It stays above half of that from −1.53 to −0.12 eV, which reaches beyond those 1.5 eV. Within 1.5 eV of the Fermi level it is lowest (0.32) at +1.15 eV.", "The rest of the states lies in shells that aren't named, such as most elements' outer s, or in no orbital, as between the atoms. At the Fermi level it is so large that the named shells are a poor description. Most metals' empty p shells aren't projected on, so their neighbours' counts and shares take in part of that weight.", "The remaining notes are on the crystal's structure and ground state.", "Learned potentials relaxed some other structures of this formula and put them higher, and DFT didn't calculate them, so one may still be lower."]}, "run_times": {"this_property": ["Our DFT code, r²SCAN single point with density of states, 2 runs (16 atoms, 144 k-points, 700-point k-mesh for the density of states, spin-polarised): 36 s each on 16 vCPUs (AMD EPYC).", "Of these, the runs added for the analysis of the shells (methods run: r²SCAN) used 9.6 vCPU-minutes.", "Of these, the runs added for the analysis of the Fermi level (methods run: r²SCAN) used 9.6 vCPU-minutes.", "A calculation may also rest on runs that weren't added for it."]}}